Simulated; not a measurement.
{"formula": "Sn6SiO8", "space_group": "P6_3mc", "property": "vacancy", "of": {"defect": "O vacancy", "charge": 0}, "method": {"name": "r²SCAN supercell, relaxed in a fixed cell", "program": "dft", "known_error": "In 25 pure metals the vacancy's energy was 0.3 eV from the measured one on average and up to 1.1 eV off, and O's in twelve oxides 0.8 eV and up to 1.9; no alloy or metallic compound was checked, and of magnetic compounds only two oxides, whose O vacancies were 0.3 and 0.9 eV too high."}, "notes": ["Only the neutral defect was calculated, though in a crystal with a gap a charged one may cost less.", "An element's sites are numbered in the order in which the structure lists them.", "The values leave out spin–orbit coupling.", "The remaining notes are on the crystal's structure and ground state.", "The gap in r²SCAN is typically 20 to 30% too narrow, by our tests."], "structure": {"cell": {"a": 7.321, "c": 11.847}, "sites": [["Sn", "6c", 0.1723, 0.8277, 0], ["Sn", "6c", 0.4941, 0.5059, 0.2425], ["Si", "2b", "1/3", "2/3", 0.499], ["O", "2b", "1/3", "2/3", 0.3601], ["O", "2b", "1/3", "2/3", 0.9781], ["O", "6c", 0.1933, 0.8067, 0.1744], ["O", "6c", 0.4559, 0.5441, 0.546]], "relaxed_in": "r²SCAN", "starting_structure": "a measured one from the Crystallography Open Database"}, "values": {"formation_energy_with_its_atom_put_in_its_element_eV": null, "element_as": null, "change_of_net_moment_muB": null}, "ground_state": {"method": "r²SCAN", "program": "dft", "energy_above_hull_meV_per_atom": 45, "magnetic_order": "none"}, "notes_on_the_results": {"notes": ["Its energy isn't settled. The crystal itself has a lower form, into which the defect lets it relax. With the atom put back, the supercell of 90 atoms relaxes to 5 meV per atom under the crystal, or 0.49 eV in all. There O has moved furthest, by 0.27 Å, and to within 0.1 Å the space group is P3. In a supercell of 90 atoms that repeats every 11.8 Å, the calculation gave 4.13 eV for the vacancy on O3, against O₂ molecules. The vacancy is set against the supercell relaxed without it, which lies 0.49 eV under the undistorted crystal. A lone vacancy's energy in this crystal may be very different, so nothing here counts as a value. A learned potential (PET-OMat) finds the crystal itself ready to distort, as DFT does, so DFT started from the undistorted crystal. Other minima weren't looked for, and one may be lower."]}, "run_times": {"this_property": ["The learned potential PET-OMat, relaxations of a supercell with a vacancy (89 atoms, 4 defect positions): 2.6 min on 16 vCPUs (AMD EPYC).", "r²SCAN relaxation in a fixed cell, 5 runs (2×2×2 k-mesh): from 73 s (89 atoms, 10 steps) to 2.0 min (89 atoms, 12 steps) on 16 vCPUs (AMD EPYC), summing to 7.8 min.", "r²SCAN single point, 11 runs: from 47 s (89 atoms, 2×2×2 k-mesh, spin-polarised) to 2.6 min (90 atoms, 3×3×3 k-mesh) on 16 vCPUs (AMD EPYC), summing to 14 min.", "r²SCAN single point, 2 runs (30 atoms): 31 s (24 k-points) and 49 s (81 k-points) on 4 vCPUs (AMD EPYC).", "Together these used 6.5 vCPU-hours.", "Its runs, timed or not, include those on the perfect crystal, but not any shared ones behind its element's energy."]}}